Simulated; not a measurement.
{"material": "amorphous Ge₀.₈Sc₀.₂O₁.₉ on 4H-SiC", "family": "amorphous insulators on GaN and silicon carbide", "design": {"channel": "4H-SiC", "host": "Ge", "guest": "Sc", "share": 0.2, "nitrogen": 0}, "what": "one periodic stack of amorphous Ge₀.₈Sc₀.₂O₁.₉ and 4H-SiC(0001), with two interfaces", "formula": "Sc8C120Ge32H24O88Si120", "method": "Quenched from the melt with the learned potential PET-MAD, and partly relaxed in r²SCAN with the channel's inner planes held. The barriers use this stack's line-up, HSE06 edges for the channel, and dielectric-dependent PBE0 edges for the vibrating glass. The channel is two mirrored halves, whose backs are capped with hydrogen and face each other across a gap.", "check_against_measurements": {"summary": "Barriers for holes were compared with 18 photoemission values from three groups, mostly of simple oxides on GaN. A change of insulator within one group's values was 0.63 eV off, against 1.03 eV for predicting no change, but among the metal oxides alone it was hardly better than predicting no change. Barriers for electrons failed the same check (1.6 eV off, no better than no change), and oxynitrides, the interface's own dipole and the other properties are unchecked.", "properties": {"barrier for holes": {"bar": "missed, with an error in a change of 0.63 eV, where 0.5 was allowed and predicting no change gives 1.03", "least_change_taken_as_resolved": "0.65 eV"}}, "failed": {"barrier for electrons": "an error in a change of 1.63 eV, against a bar of 0.50 and 1.60 for predicting no change"}}, "known_limit": "Against 12 measured cases on GaN and SiC, ten of this method's conduction edges were within about 0.8 eV, as often high as low. MgO's was about 3 eV too low, and that of an oxide of Al and Ti 1.5 eV too high. So a change in the barrier for electrons between insulators was no better than predicting none.", "caveats": ["By our own rule, a cell is partly crystallised if its cations' strongest Bragg peak is over half a perfect crystal's. Glassy ones have 0.15 to 0.4 of it, and some lie between.", "The hybrid's gaps of these glasses can miss those of real films by about 2 eV either way. Silica's is 9.9 eV against a measured 8.9 (Afanas'ev and Stesmans, 2000), and MgO's barriers on GaN are 2.3 eV for holes and 0.1 for electrons, against a measured 1.2 and 2.8 (Supardan and colleagues, 2019)."], "quench_ps": 13.8, "partly_crystallised": false, "strongest_bragg_peak_of_the_cations": 0.287, "barriers_ev": {"electrons": -0.186, "holes": 3.324}, "r2scan_gap_at_one_k_point_ev": 1.427, "largest_force_left_ev_angstrom": 0.221, "structure_from_learned_potential": {"lattice_angstrom": [[9.228, 5.328, 0.0], [-9.228, 5.328, 0.0], [0.0, 0.0, 49.71]], "sites_fractional": [["Si", 0.9985, 0.5009, 0.5525], ["Si", 0.1674, 0.8329, 0.5521], ["Si", 0.9982, 0.9981, 0.5526], ["Si", 0.1675, 0.3327, 0.5526], ["Si", 0.3385, 0.6671, 0.5517], ["Si", 0.336, 0.1671, 0.5524], ["Si", 0.499, 0.4997, 0.5507], ["Si", 0.6668, 0.8329, 0.551], ["Si", 0.5013, 0.9993, 0.5511], ["Si", 0.6667, 0.3356, 0.5492], ["Si", 0.8345, 0.6676, 0.5496], ["Si", 0.8294, 0.1683, 0.5522], ["C", 0.1682, 0.665, 0.5399], ["C", 0.3346, 0.0, 0.5392], ["C", 0.1671, 0.1651, 0.5398], ["C", 0.3327, 0.4989, 0.5383], ["C", 0.5016, 0.8339, 0.5382], ["C", 0.4991, 0.3339, 0.5383], ["C", 0.6671, 0.6668, 0.5381], ["C", 0.8325, 0.0019, 0.5394], ["C", 0.6653, 0.1672, 0.5381], ["C", 0.8352, 0.5015, 0.5376], ["C", 0.0011, 0.8338, 0.5385], ["C", 0.9991, 0.3337, 0.5401], ["Si", 0.1668, 0.666, 0.5013], ["Si", 0.3334, 0.0001, 0.5011], ["Si", 0.1667, 0.1662, 0.5014], ["Si", 0.3329, 0.4997, 0.5008], ["Si", 0.5002, 0.8334, 0.5006], ["Si", 0.4992, 0.3332, 0.5005], ["Si", 0.6666, 0.6668, 0.5004], ["Si", 0.8332, 0.0005, 0.5012], ["Si", 0.6664, 0.1663, 0.5005], ["Si", 0.8341, 0.5004, 0.5002], ["Si", 0.0004, 0.8338, 0.5008], ["Si", 0.9998, 0.3335, 0.5014], ["C", 0.1667, 0.5, 0.4881], ["C", 0.3333, 0.8333, 0.4881], ["C", 0.1667, 1.0, 0.4881], ["C", 0.3333, 0.3333, 0.4881], ["C", 0.5, 0.6667, 0.4881], ["C", 0.5, 0.1667, 0.4881], ["C", 0.6667, 0.5, 0.4881], ["C", 0.8333, 0.8333, 0.4881], ["C", 0.6667, 1.0, 0.4881], ["C", 0.8333, 0.3333, 0.4881], ["C", 0.0, 0.6667, 0.4881], ["C", 0.0, 0.1667, 0.4881], ["Si", 0.1667, 0.5, 0.45], ["Si", 0.3333, 0.8333, 0.45], ["Si", 0.1667, 1.0, 0.45], ["Si", 0.3333, 0.3333, 0.45], ["Si", 0.5, 0.6667, 0.45], ["Si", 0.5, 0.1667, 0.45], ["Si", 0.6667, 0.5, 0.45], ["Si", 0.8333, 0.8333, 0.45], ["Si", 0.6667, 1.0, 0.45], ["Si", 0.8333, 0.3333, 0.45], ["Si", 0.0, 0.6667, 0.45], ["Si", 0.0, 0.1667, 0.45], ["C", 0.1667, 0.6667, 0.4373], ["C", 0.3333, 0.0, 0.4373], ["C", 0.1667, 0.1667, 0.4373], ["C", 0.3333, 0.5, 0.4373], ["C", 0.5, 0.8333, 0.4373], ["C", 0.5, 0.3333, 0.4373], ["C", 0.6667, 0.6667, 0.4373], ["C", 0.8333, 0.0, 0.4373], ["C", 0.6667, 0.1667, 0.4373], ["C", 0.8333, 0.5, 0.4373], ["C", 0.0, 0.8333, 0.4373], ["C", 0.0, 0.3333, 0.4373], ["Si", 0.1667, 0.6667, 0.3993], ["Si", 0.3333, 0.0, 0.3993], ["Si", 0.1667, 0.1667, 0.3993], ["Si", 0.3333, 0.5, 0.3993], ["Si", 0.5, 0.8333, 0.3993], ["Si", 0.5, 0.3333, 0.3993], ["Si", 0.6667, 0.6667, 0.3993], ["Si", 0.8333, 0.0, 0.3993], ["Si", 0.6667, 0.1667, 0.3993], ["Si", 0.8333, 0.5, 0.3993], ["Si", 0.0, 0.8333, 0.3993], ["Si", 0.0, 0.3333, 0.3993], ["C", 1.0, 0.5, 0.3868], ["C", 0.1667, 0.8333, 0.3868], ["C", 0.0, 0.0, 0.3868], ["C", 0.1667, 0.3333, 0.3868], ["C", 0.3333, 0.6667, 0.3868], ["C", 0.3333, 0.1667, 0.3868], ["C", 0.5, 0.5, 0.3868], ["C", 0.6667, 0.8333, 0.3868], ["C", 0.5, 1.0, 0.3868], ["C", 0.6667, 0.3333, 0.3868], ["C", 0.8333, 0.6667, 0.3868], ["C", 0.8333, 0.1667, 0.3868], ["Si", 1.0, 0.5, 0.3487], ["Si", 0.1667, 0.8333, 0.3487], ["Si", 0.0, 0.0, 0.3487], ["Si", 0.1667, 0.3333, 0.3487], ["Si", 0.3333, 0.6667, 0.3487], ["Si", 0.3333, 0.1667, 0.3487], ["Si", 0.5, 0.5, 0.3487], ["Si", 0.6667, 0.8333, 0.3487], ["Si", 0.5, 1.0, 0.3487], ["Si", 0.6667, 0.3333, 0.3487], ["Si", 0.8333, 0.6667, 0.3487], ["Si", 0.8333, 0.1667, 0.3487], ["C", 0.1667, 0.6667, 0.336], ["C", 0.3333, 0.0, 0.336], ["C", 0.1667, 0.1667, 0.336], ["C", 0.3333, 0.5, 0.336], ["C", 0.5, 0.8333, 0.336], ["C", 0.5, 0.3333, 0.336], ["C", 0.6667, 0.6667, 0.336], ["C", 0.8333, 0.0, 0.336], ["C", 0.6667, 0.1667, 0.336], ["C", 0.8333, 0.5, 0.336], ["C", 0.0, 0.8333, 0.336], ["C", 0.0, 0.3333, 0.336], ["H", 0.1667, 0.6667, 0.3145], ["H", 0.3333, 0.0, 0.3145], ["H", 0.1667, 0.1667, 0.3145], ["H", 0.3333, 0.5, 0.3145], ["H", 0.5, 0.8333, 0.3145], ["H", 0.5, 0.3333, 0.3145], ["H", 0.6667, 0.6667, 0.3145], ["H", 0.8333, 0.0, 0.3145], ["H", 0.6667, 0.1667, 0.3145], ["H", 0.8333, 0.5, 0.3145], ["H", 0.0, 0.8333, 0.3145], ["H", 0.0, 0.3333, 0.3145], ["Si", 0.0035, 0.5035, 0.9996], ["Si", 0.1651, 0.8393, 0.9994], ["Si", 0.9962, 0.0039, 0.9994], ["Si", 0.1718, 0.338, 0.0008], ["Si", 0.3327, 0.6712, 0.0008], ["Si", 0.3346, 0.1748, 0.9982], ["Si", 0.5008, 0.5048, 0.0021], ["Si", 0.6607, 0.8317, 0.0014], ["Si", 0.5017, 0.0038, 0.0], ["Si", 0.6714, 0.346, 0.9988], ["Si", 0.8365, 0.6695, 0.0016], ["Si", 0.8368, 0.1698, 0.9997], ["C", 0.1671, 0.672, 0.0126], ["C", 0.335, 0.0069, 0.0113], ["C", 0.1663, 0.168, 0.0121], ["C", 0.3353, 0.5055, 0.0136], ["C", 0.4983, 0.8368, 0.0139], ["C", 0.5008, 0.337, 0.0126], ["C", 0.6684, 0.6686, 0.0134], ["C", 0.83, 0.0004, 0.0127], ["C", 0.6693, 0.1743, 0.0109], ["C", 0.8377, 0.5041, 0.0131], ["C", 0.9991, 0.8389, 0.0129], ["C", 0.0031, 0.3361, 0.0127], ["Si", 0.1666, 0.6677, 0.0504], ["Si", 0.3336, 0.0015, 0.0499], ["Si", 0.1666, 0.1664, 0.0503], ["Si", 0.3335, 0.5009, 0.0512], ["Si", 0.4995, 0.834, 0.0512], ["Si", 0.5, 0.3332, 0.0505], ["Si", 0.667, 0.6669, 0.0512], ["Si", 0.8329, 0.0002, 0.0506], ["Si", 0.6672, 0.1684, 0.0499], ["Si", 0.8342, 0.5003, 0.0507], ["Si", 0.9999, 0.8345, 0.0506], ["Si", 0.0005, 0.3337, 0.0505], ["C", 0.1667, 0.5, 0.0632], ["C", 0.3333, 0.8333, 0.0632], ["C", 0.1667, 1.0, 0.0632], ["C", 0.3333, 0.3333, 0.0632], ["C", 0.5, 0.6667, 0.0632], ["C", 0.5, 0.1667, 0.0632], ["C", 0.6667, 0.5, 0.0632], ["C", 0.8333, 0.8333, 0.0632], ["C", 0.6667, 1.0, 0.0632], ["C", 0.8333, 0.3333, 0.0632], ["C", 0.0, 0.6667, 0.0632], ["C", 0.0, 0.1667, 0.0632], ["Si", 0.1667, 0.5, 0.1013], ["Si", 0.3333, 0.8333, 0.1013], ["Si", 0.1667, 1.0, 0.1013], ["Si", 0.3333, 0.3333, 0.1013], ["Si", 0.5, 0.6667, 0.1013], ["Si", 0.5, 0.1667, 0.1013], ["Si", 0.6667, 0.5, 0.1013], ["Si", 0.8333, 0.8333, 0.1013], ["Si", 0.6667, 1.0, 0.1013], ["Si", 0.8333, 0.3333, 0.1013], ["Si", 0.0, 0.6667, 0.1013], ["Si", 0.0, 0.1667, 0.1013], ["C", 0.1667, 0.6667, 0.114], ["C", 0.3333, 0.0, 0.114], ["C", 0.1667, 0.1667, 0.114], ["C", 0.3333, 0.5, 0.114], ["C", 0.5, 0.8333, 0.114], ["C", 0.5, 0.3333, 0.114], ["C", 0.6667, 0.6667, 0.114], ["C", 0.8333, 0.0, 0.114], ["C", 0.6667, 0.1667, 0.114], ["C", 0.8333, 0.5, 0.114], ["C", 0.0, 0.8333, 0.114], ["C", 0.0, 0.3333, 0.114], ["Si", 0.1667, 0.6667, 0.152], ["Si", 0.3333, 0.0, 0.152], ["Si", 0.1667, 0.1667, 0.152], ["Si", 0.3333, 0.5, 0.152], ["Si", 0.5, 0.8333, 0.152], ["Si", 0.5, 0.3333, 0.152], ["Si", 0.6667, 0.6667, 0.152], ["Si", 0.8333, 0.0, 0.152], ["Si", 0.6667, 0.1667, 0.152], ["Si", 0.8333, 0.5, 0.152], ["Si", 0.0, 0.8333, 0.152], ["Si", 0.0, 0.3333, 0.152], ["C", 1.0, 0.5, 0.1645], ["C", 0.1667, 0.8333, 0.1645], ["C", 0.0, 0.0, 0.1645], ["C", 0.1667, 0.3333, 0.1645], ["C", 0.3333, 0.6667, 0.1645], ["C", 0.3333, 0.1667, 0.1645], ["C", 0.5, 0.5, 0.1645], ["C", 0.6667, 0.8333, 0.1645], ["C", 0.5, 1.0, 0.1645], ["C", 0.6667, 0.3333, 0.1645], ["C", 0.8333, 0.6667, 0.1645], ["C", 0.8333, 0.1667, 0.1645], ["Si", 1.0, 0.5, 0.2026], ["Si", 0.1667, 0.8333, 0.2026], ["Si", 0.0, 0.0, 0.2026], ["Si", 0.1667, 0.3333, 0.2026], ["Si", 0.3333, 0.6667, 0.2026], ["Si", 0.3333, 0.1667, 0.2026], ["Si", 0.5, 0.5, 0.2026], ["Si", 0.6667, 0.8333, 0.2026], ["Si", 0.5, 1.0, 0.2026], ["Si", 0.6667, 0.3333, 0.2026], ["Si", 0.8333, 0.6667, 0.2026], ["Si", 0.8333, 0.1667, 0.2026], ["C", 0.1667, 0.6667, 0.2153], ["C", 0.3333, 0.0, 0.2153], ["C", 0.1667, 0.1667, 0.2153], ["C", 0.3333, 0.5, 0.2153], ["C", 0.5, 0.8333, 0.2153], ["C", 0.5, 0.3333, 0.2153], ["C", 0.6667, 0.6667, 0.2153], ["C", 0.8333, 0.0, 0.2153], ["C", 0.6667, 0.1667, 0.2153], ["C", 0.8333, 0.5, 0.2153], ["C", 0.0, 0.8333, 0.2153], ["C", 0.0, 0.3333, 0.2153], ["H", 0.1667, 0.6667, 0.2368], ["H", 0.3333, 0.0, 0.2368], ["H", 0.1667, 0.1667, 0.2368], ["H", 0.3333, 0.5, 0.2368], ["H", 0.5, 0.8333, 0.2368], ["H", 0.5, 0.3333, 0.2368], ["H", 0.6667, 0.6667, 0.2368], ["H", 0.8333, 0.0, 0.2368], ["H", 0.6667, 0.1667, 0.2368], ["H", 0.8333, 0.5, 0.2368], ["H", 0.0, 0.8333, 0.2368], ["H", 0.0, 0.3333, 0.2368], ["O", 0.2761, 0.3776, 0.9193], ["Ge", 0.3364, 0.6704, 0.6512], ["O", 0.6384, 0.0221, 0.794], ["O", 0.333, 0.8596, 0.8769], ["O", 0.6881, 0.8058, 0.7714], ["O", 0.2028, 0.5356, 0.8047], ["O", 0.4175, 0.8636, 0.7138], ["Ge", 0.8421, 0.9497, 0.7028], ["Sc", 0.0057, 0.829, 0.9406], ["O", 0.1993, 0.3522, 0.9682], ["Ge", 0.5729, 0.0992, 0.8183], ["O", 0.9477, 0.973, 0.917], ["Ge", 0.9046, 0.0904, 0.9411], ["O", 0.1307, 0.0746, 0.6746], ["Sc", 0.8518, 0.8284, 0.6105], ["O", 0.8673, 0.8164, 0.6873], ["Sc", 0.8972, 0.1899, 0.8354], ["O", 0.7171, 0.9625, 0.9298], ["Ge", 0.3578, 0.8865, 0.7451], ["Ge", 0.2523, 0.7497, 0.9054], ["Ge", 0.743, 0.7914, 0.8544], ["O", 0.316, 0.1604, 0.717], ["O", 0.7683, 0.4942, 0.6314], ["Ge", 0.7588, 0.8447, 0.9111], ["O", 0.2716, 0.0269, 0.6324], ["Ge", 0.0057, 0.6905, 0.7592], ["O", 0.51, 0.9987, 0.5842], ["O", 0.6744, 0.8483, 0.7189], ["O", 0.716, 0.035, 0.6322], ["O", 0.7593, 0.6904, 0.9244], ["O", 0.6367, 0.6826, 0.6267], ["O", 0.7009, 0.146, 0.8434], ["Ge", 0.7577, 0.6909, 0.7709], ["O", 0.5057, 0.5091, 0.9682], ["O", 0.1575, 0.588, 0.7147], ["O", 0.0528, 0.159, 0.8651], ["Ge", 0.0749, 0.6288, 0.6876], ["O", 0.3987, 0.7873, 0.7683], ["Ge", 0.6558, 0.101, 0.6063], ["O", 0.0158, 0.5008, 0.9672], ["O", 0.3514, 0.1797, 0.585], ["O", 0.6363, 0.3385, 0.7287], ["O", 0.5366, 0.4089, 0.9258], ["O", 0.9953, 0.2557, 0.9218], ["O", 0.4102, 0.592, 0.7295], ["O", 0.6296, 0.5168, 0.6871], ["O", 0.1316, 0.6915, 0.8399], ["O", 0.6609, 0.8162, 0.5843], ["Sc", 0.2001, 0.8288, 0.6222], ["Ge", 0.4978, 0.8367, 0.9521], ["Ge", 0.1573, 0.1547, 0.7061], ["O", 0.1924, 0.334, 0.702], ["O", 0.317, 0.5451, 0.8546], ["O", 0.3977, 0.4012, 0.8166], ["Sc", 0.6032, 0.5042, 0.6475], ["O", 0.3639, 0.674, 0.5843], ["Ge", 0.2566, 0.8749, 0.8472], ["O", 0.94, 0.7734, 0.7816], ["O", 0.6739, 0.3477, 0.582], ["O", 0.5807, 0.1881, 0.6249], ["O", 0.6294, 0.8059, 0.969], ["O", 0.8602, 0.9512, 0.8345], ["O", 0.6788, 0.3814, 0.9666], ["O", 0.9026, 0.8147, 0.8713], ["O", 0.1717, 0.3341, 0.5848], ["Ge", 0.5565, 0.8379, 0.7868], ["O", 0.0339, 0.2638, 0.64], ["O", 0.892, 0.5094, 0.6961], ["Ge", 0.0208, 0.9871, 0.8565], ["O", 0.8307, 0.6567, 0.5834], ["O", 0.6621, 0.5393, 0.7905], ["O", 0.9785, 0.9787, 0.5846], ["O", 0.3383, 0.6759, 0.9675], ["Ge", 0.0638, 0.4268, 0.7817], ["O", 0.1474, 0.59, 0.6588], ["Sc", 0.129, 0.4549, 0.9429], ["O", 0.1687, 0.8302, 0.5841], ["Sc", 0.2175, 0.3295, 0.6218], ["O", 0.1408, 0.3864, 0.7547], ["O", 0.9945, 0.047, 0.7247], ["O", 0.9475, 0.2764, 0.8001], ["Sc", 0.1357, 0.3482, 0.8889], ["O", 0.9828, 0.0043, 0.9658], ["O", 0.6628, 0.8304, 0.8816], ["Ge", 0.8171, 0.4959, 0.5988], ["O", 0.9807, 0.5265, 0.7703], ["O", 0.8248, 0.6371, 0.7397], ["O", 0.4988, 0.5067, 0.5837], ["O", 0.1471, 0.847, 0.9677], ["O", 0.379, 0.8229, 0.6338], ["O", 0.1704, 0.5561, 0.9056], ["Ge", 0.5103, 0.367, 0.7953], ["O", 0.118, 0.8084, 0.6841], ["Ge", 0.4926, 0.7502, 0.7094], ["Ge", 0.3725, 0.3511, 0.9448], ["O", 0.5107, 0.7409, 0.8173], ["O", 0.9966, 0.7849, 0.6354], ["O", 0.1693, 0.8231, 0.7466], ["O", 0.8506, 0.1692, 0.9672], ["O", 0.1767, 0.9863, 0.8471], ["O", 0.8388, 0.0844, 0.683], ["O", 0.9191, 0.9615, 0.6418], ["O", 0.3382, 0.1983, 0.965], ["Ge", 0.5027, 0.6543, 0.6016], ["O", 0.4513, 0.069, 0.7539], ["O", 0.4156, 0.3075, 0.7653], ["O", 0.4253, 0.8067, 0.9203], ["O", 0.3551, 0.5481, 0.6291], ["O", 0.3923, 0.9601, 0.8233], ["O", 0.4562, 0.6841, 0.6766], ["Ge", 0.163, 0.5448, 0.8386], ["O", 0.9761, 0.5036, 0.586], ["O", 0.8328, 0.6663, 0.9681], ["O", 0.0308, 0.3896, 0.8552], ["O", 0.5033, 0.988, 0.9672], ["O", 0.8112, 0.1738, 0.5851], ["O", 0.6252, 0.6132, 0.8457], ["Ge", 0.4553, 0.5698, 0.8315], ["Ge", 0.7382, 0.5005, 0.7103], ["Ge", 0.4129, 0.1758, 0.618], ["O", 0.5704, 0.2563, 0.8085], ["Ge", 0.2227, 0.4721, 0.7245], ["O", 0.1189, 0.7869, 0.9153], ["Ge", 0.4574, 0.2224, 0.7395], ["Ge", 0.0207, 0.8871, 0.6653], ["O", 0.4152, 0.3273, 0.6334], ["Ge", 0.8846, 0.1024, 0.6485], ["Ge", 0.6716, 0.5286, 0.9485]]}, "structure_after_r2scan": {"lattice_angstrom": [[9.228, 5.328, 0.0], [-9.228, 5.328, 0.0], [0.0, 0.0, 49.71]], "sites_fractional": [["Si", 0.9961, 0.5, 0.5523], ["Si", 0.1665, 0.8328, 0.5518], ["Si", 0.9955, 0.9968, 0.5521], ["Si", 0.1655, 0.3314, 0.5516], ["Si", 0.3341, 0.6656, 0.5514], ["Si", 0.3353, 0.1673, 0.5529], ["Si", 0.497, 0.4984, 0.5499], ["Si", 0.6623, 0.8299, 0.5499], ["Si", 0.5023, 0.9985, 0.5514], ["Si", 0.6654, 0.3355, 0.5498], ["Si", 0.8329, 0.667, 0.5492], ["Si", 0.8316, 0.168, 0.551], ["C", 0.1656, 0.6643, 0.5397], ["C", 0.3355, 0.0009, 0.5398], ["C", 0.1662, 0.1636, 0.5398], ["C", 0.3311, 0.499, 0.5381], ["C", 0.4981, 0.8324, 0.5381], ["C", 0.4978, 0.3323, 0.5384], ["C", 0.6657, 0.6654, 0.5377], ["C", 0.8302, 0.9998, 0.5388], ["C", 0.6651, 0.1674, 0.5385], ["C", 0.8329, 0.5004, 0.5378], ["C", 1.0, 0.8332, 0.5384], ["C", 0.999, 0.3344, 0.5395], ["Si", 0.1663, 0.6656, 0.5012], ["Si", 0.3339, 0.0005, 0.5013], ["Si", 0.1668, 0.1657, 0.5013], ["Si", 0.3325, 0.4998, 0.5006], ["Si", 0.4994, 0.8332, 0.5004], ["Si", 0.499, 0.3327, 0.5005], ["Si", 0.6665, 0.6665, 0.5001], ["Si", 0.8328, 1.0, 0.5008], ["Si", 0.666, 0.1664, 0.5006], ["Si", 0.8337, 0.5001, 0.5002], ["Si", 0.0002, 0.8336, 0.5007], ["Si", 0.0, 0.3339, 0.5011], ["C", 0.1667, 0.5, 0.4881], ["C", 0.3333, 0.8333, 0.4881], ["C", 0.1667, 1.0, 0.4881], ["C", 0.3333, 0.3333, 0.4881], ["C", 0.5, 0.6667, 0.4881], ["C", 0.5, 0.1667, 0.4881], ["C", 0.6667, 0.5, 0.4881], ["C", 0.8333, 0.8333, 0.4881], ["C", 0.6667, 1.0, 0.4881], ["C", 0.8333, 0.3333, 0.4881], ["C", 0.0, 0.6667, 0.4881], ["C", 0.0, 0.1667, 0.4881], ["Si", 0.1667, 0.5, 0.45], ["Si", 0.3333, 0.8333, 0.45], ["Si", 0.1667, 1.0, 0.45], ["Si", 0.3333, 0.3333, 0.45], ["Si", 0.5, 0.6667, 0.45], ["Si", 0.5, 0.1667, 0.45], ["Si", 0.6667, 0.5, 0.45], ["Si", 0.8333, 0.8333, 0.45], ["Si", 0.6667, 1.0, 0.45], ["Si", 0.8333, 0.3333, 0.45], ["Si", 0.0, 0.6667, 0.45], ["Si", 0.0, 0.1667, 0.45], ["C", 0.1667, 0.6667, 0.4373], ["C", 0.3333, 0.0, 0.4373], ["C", 0.1667, 0.1667, 0.4373], ["C", 0.3333, 0.5, 0.4373], ["C", 0.5, 0.8333, 0.4373], ["C", 0.5, 0.3333, 0.4373], ["C", 0.6667, 0.6667, 0.4373], ["C", 0.8333, 0.0, 0.4373], ["C", 0.6667, 0.1667, 0.4373], ["C", 0.8333, 0.5, 0.4373], ["C", 0.0, 0.8333, 0.4373], ["C", 0.0, 0.3333, 0.4373], ["Si", 0.1667, 0.6667, 0.3993], ["Si", 0.3333, 0.0, 0.3993], ["Si", 0.1667, 0.1667, 0.3993], ["Si", 0.3333, 0.5, 0.3993], ["Si", 0.5, 0.8333, 0.3993], ["Si", 0.5, 0.3333, 0.3993], ["Si", 0.6667, 0.6667, 0.3993], ["Si", 0.8333, 0.0, 0.3993], ["Si", 0.6667, 0.1667, 0.3993], ["Si", 0.8333, 0.5, 0.3993], ["Si", 0.0, 0.8333, 0.3993], ["Si", 0.0, 0.3333, 0.3993], ["C", 1.0, 0.5, 0.3868], ["C", 0.1667, 0.8333, 0.3868], ["C", 0.0, 0.0, 0.3868], ["C", 0.1667, 0.3333, 0.3868], ["C", 0.3333, 0.6667, 0.3868], ["C", 0.3333, 0.1667, 0.3868], ["C", 0.5, 0.5, 0.3868], ["C", 0.6667, 0.8333, 0.3868], ["C", 0.5, 1.0, 0.3868], ["C", 0.6667, 0.3333, 0.3868], ["C", 0.8333, 0.6667, 0.3868], ["C", 0.8333, 0.1667, 0.3868], ["Si", 1.0, 0.5, 0.3487], ["Si", 0.1667, 0.8333, 0.3487], ["Si", 0.0, 0.0, 0.3487], ["Si", 0.1667, 0.3333, 0.3487], ["Si", 0.3333, 0.6667, 0.3487], ["Si", 0.3333, 0.1667, 0.3487], ["Si", 0.5, 0.5, 0.3487], ["Si", 0.6667, 0.8333, 0.3487], ["Si", 0.5, 1.0, 0.3487], ["Si", 0.6667, 0.3333, 0.3487], ["Si", 0.8333, 0.6667, 0.3487], ["Si", 0.8333, 0.1667, 0.3487], ["C", 0.1667, 0.6667, 0.336], ["C", 0.3333, 0.0, 0.336], ["C", 0.1667, 0.1667, 0.336], ["C", 0.3333, 0.5, 0.336], ["C", 0.5, 0.8333, 0.336], ["C", 0.5, 0.3333, 0.336], ["C", 0.6667, 0.6667, 0.336], ["C", 0.8333, 0.0, 0.336], ["C", 0.6667, 0.1667, 0.336], ["C", 0.8333, 0.5, 0.336], ["C", 0.0, 0.8333, 0.336], ["C", 0.0, 0.3333, 0.336], ["H", 0.1667, 0.6667, 0.3145], ["H", 0.3333, 0.0, 0.3145], ["H", 0.1667, 0.1667, 0.3145], ["H", 0.3333, 0.5, 0.3145], ["H", 0.5, 0.8333, 0.3145], ["H", 0.5, 0.3333, 0.3145], ["H", 0.6667, 0.6667, 0.3145], ["H", 0.8333, 0.0, 0.3145], ["H", 0.6667, 0.1667, 0.3145], ["H", 0.8333, 0.5, 0.3145], ["H", 0.0, 0.8333, 0.3145], ["H", 0.0, 0.3333, 0.3145], ["Si", 0.0007, 0.5015, 0.9999], ["Si", 0.1658, 0.8358, 0.9997], ["Si", 0.9971, 0.9999, 0.9998], ["Si", 0.1706, 0.3354, 1.0], ["Si", 0.3303, 0.6672, 0.0016], ["Si", 0.3347, 0.1691, 0.9994], ["Si", 0.4994, 0.4999, 0.0012], ["Si", 0.6602, 0.8283, 0.0013], ["Si", 0.5014, 0.9997, 0.9996], ["Si", 0.6711, 0.341, 0.9994], ["Si", 0.8356, 0.6665, 0.0017], ["Si", 0.8394, 0.1682, 0.9986], ["C", 0.1652, 0.6685, 0.0129], ["C", 0.3355, 0.0027, 0.0116], ["C", 0.1663, 0.1661, 0.012], ["C", 0.3346, 0.5015, 0.013], ["C", 0.4982, 0.8339, 0.0139], ["C", 0.5006, 0.3339, 0.0127], ["C", 0.667, 0.6653, 0.013], ["C", 0.83, 0.9983, 0.0121], ["C", 0.6702, 0.1701, 0.0103], ["C", 0.8358, 0.5014, 0.0135], ["C", 0.9994, 0.8356, 0.0128], ["C", 0.0024, 0.3343, 0.0124], ["Si", 0.1661, 0.667, 0.0507], ["Si", 0.3338, 0.0005, 0.0502], ["Si", 0.1664, 0.1663, 0.0503], ["Si", 0.3334, 0.5, 0.0509], ["Si", 0.4995, 0.8336, 0.0512], ["Si", 0.5, 0.3331, 0.0506], ["Si", 0.6665, 0.6661, 0.051], ["Si", 0.8327, 0.9999, 0.0504], ["Si", 0.6676, 0.1675, 0.0498], ["Si", 0.834, 0.5, 0.0509], ["Si", 0.9998, 0.8338, 0.0507], ["Si", 0.0003, 0.3333, 0.0504], ["C", 0.1667, 0.5, 0.0632], ["C", 0.3333, 0.8333, 0.0632], ["C", 0.1667, 1.0, 0.0632], ["C", 0.3333, 0.3333, 0.0632], ["C", 0.5, 0.6667, 0.0632], ["C", 0.5, 0.1667, 0.0632], ["C", 0.6667, 0.5, 0.0632], ["C", 0.8333, 0.8333, 0.0632], ["C", 0.6667, 1.0, 0.0632], ["C", 0.8333, 0.3333, 0.0632], ["C", 0.0, 0.6667, 0.0632], ["C", 0.0, 0.1667, 0.0632], ["Si", 0.1667, 0.5, 0.1013], ["Si", 0.3333, 0.8333, 0.1013], ["Si", 0.1667, 1.0, 0.1013], ["Si", 0.3333, 0.3333, 0.1013], ["Si", 0.5, 0.6667, 0.1013], ["Si", 0.5, 0.1667, 0.1013], ["Si", 0.6667, 0.5, 0.1013], ["Si", 0.8333, 0.8333, 0.1013], ["Si", 0.6667, 1.0, 0.1013], ["Si", 0.8333, 0.3333, 0.1013], ["Si", 0.0, 0.6667, 0.1013], ["Si", 0.0, 0.1667, 0.1013], ["C", 0.1667, 0.6667, 0.114], ["C", 0.3333, 0.0, 0.114], ["C", 0.1667, 0.1667, 0.114], ["C", 0.3333, 0.5, 0.114], ["C", 0.5, 0.8333, 0.114], ["C", 0.5, 0.3333, 0.114], ["C", 0.6667, 0.6667, 0.114], ["C", 0.8333, 0.0, 0.114], ["C", 0.6667, 0.1667, 0.114], ["C", 0.8333, 0.5, 0.114], ["C", 0.0, 0.8333, 0.114], ["C", 0.0, 0.3333, 0.114], ["Si", 0.1667, 0.6667, 0.152], ["Si", 0.3333, 0.0, 0.152], ["Si", 0.1667, 0.1667, 0.152], ["Si", 0.3333, 0.5, 0.152], ["Si", 0.5, 0.8333, 0.152], ["Si", 0.5, 0.3333, 0.152], ["Si", 0.6667, 0.6667, 0.152], ["Si", 0.8333, 0.0, 0.152], ["Si", 0.6667, 0.1667, 0.152], ["Si", 0.8333, 0.5, 0.152], ["Si", 0.0, 0.8333, 0.152], ["Si", 0.0, 0.3333, 0.152], ["C", 1.0, 0.5, 0.1645], ["C", 0.1667, 0.8333, 0.1645], ["C", 0.0, 0.0, 0.1645], ["C", 0.1667, 0.3333, 0.1645], ["C", 0.3333, 0.6667, 0.1645], ["C", 0.3333, 0.1667, 0.1645], ["C", 0.5, 0.5, 0.1645], ["C", 0.6667, 0.8333, 0.1645], ["C", 0.5, 1.0, 0.1645], ["C", 0.6667, 0.3333, 0.1645], ["C", 0.8333, 0.6667, 0.1645], ["C", 0.8333, 0.1667, 0.1645], ["Si", 1.0, 0.5, 0.2026], ["Si", 0.1667, 0.8333, 0.2026], ["Si", 0.0, 0.0, 0.2026], ["Si", 0.1667, 0.3333, 0.2026], ["Si", 0.3333, 0.6667, 0.2026], ["Si", 0.3333, 0.1667, 0.2026], ["Si", 0.5, 0.5, 0.2026], ["Si", 0.6667, 0.8333, 0.2026], ["Si", 0.5, 1.0, 0.2026], ["Si", 0.6667, 0.3333, 0.2026], ["Si", 0.8333, 0.6667, 0.2026], ["Si", 0.8333, 0.1667, 0.2026], ["C", 0.1667, 0.6667, 0.2153], ["C", 0.3333, 0.0, 0.2153], ["C", 0.1667, 0.1667, 0.2153], ["C", 0.3333, 0.5, 0.2153], ["C", 0.5, 0.8333, 0.2153], ["C", 0.5, 0.3333, 0.2153], ["C", 0.6667, 0.6667, 0.2153], ["C", 0.8333, 0.0, 0.2153], ["C", 0.6667, 0.1667, 0.2153], ["C", 0.8333, 0.5, 0.2153], ["C", 0.0, 0.8333, 0.2153], ["C", 0.0, 0.3333, 0.2153], ["H", 0.1667, 0.6667, 0.2368], ["H", 0.3333, 0.0, 0.2368], ["H", 0.1667, 0.1667, 0.2368], ["H", 0.3333, 0.5, 0.2368], ["H", 0.5, 0.8333, 0.2368], ["H", 0.5, 0.3333, 0.2368], ["H", 0.6667, 0.6667, 0.2368], ["H", 0.8333, 0.0, 0.2368], ["H", 0.6667, 0.1667, 0.2368], ["H", 0.8333, 0.5, 0.2368], ["H", 0.0, 0.8333, 0.2368], ["H", 0.0, 0.3333, 0.2368], ["O", 0.2688, 0.284, 0.9166], ["Ge", 0.3097, 0.5981, 0.652], ["O", 0.6394, 0.9416, 0.7924], ["O", 0.3244, 0.7858, 0.8762], ["O", 0.6882, 0.7256, 0.7684], ["O", 0.2029, 0.4509, 0.8041], ["O", 0.3806, 0.7585, 0.7112], ["Ge", 0.8198, 0.8721, 0.6995], ["Sc", 0.0132, 0.7963, 0.9398], ["O", 0.1877, 0.3457, 0.967], ["Ge", 0.5835, 0.0208, 0.8178], ["O", 0.9565, 0.9381, 0.9178], ["Ge", 0.9091, 0.0635, 0.9415], ["O", 0.1246, 0.9854, 0.6772], ["Sc", 0.8188, 0.8229, 0.6065], ["O", 0.8354, 0.7366, 0.682], ["Sc", 0.9092, 0.1217, 0.8375], ["O", 0.7294, 0.9458, 0.928], ["Ge", 0.3481, 0.7994, 0.7436], ["Ge", 0.2542, 0.6966, 0.9071], ["Ge", 0.7651, 0.7373, 0.8561], ["O", 0.2827, 0.0745, 0.7229], ["O", 0.7694, 0.5091, 0.6319], ["Ge", 0.7673, 0.821, 0.9116], ["O", 0.3221, 0.0261, 0.6313], ["Ge", 0.9997, 0.6016, 0.7603], ["O", 0.5182, 0.998, 0.5851], ["O", 0.6517, 0.7773, 0.7157], ["O", 0.75, 0.0023, 0.6268], ["O", 0.7573, 0.6588, 0.9228], ["O", 0.6169, 0.6732, 0.6264], ["O", 0.707, 0.0614, 0.8433], ["Ge", 0.7553, 0.6087, 0.7706], ["O", 0.5041, 0.4944, 0.9667], ["O", 0.1156, 0.4894, 0.7197], ["O", 0.0715, 0.1031, 0.8645], ["Ge", 0.0454, 0.5352, 0.6907], ["O", 0.4044, 0.707, 0.7654], ["Ge", 0.6787, 0.0856, 0.6058], ["O", 0.0019, 0.4983, 0.9673], ["O", 0.3507, 0.1833, 0.5866], ["O", 0.6091, 0.2625, 0.7302], ["O", 0.5472, 0.3905, 0.9254], ["O", 0.9887, 0.215, 0.9192], ["O", 0.3874, 0.5011, 0.7271], ["O", 0.6153, 0.4569, 0.6901], ["O", 0.1419, 0.6255, 0.8359], ["O", 0.6462, 0.8082, 0.5831], ["Sc", 0.2382, 0.8278, 0.6194], ["Ge", 0.4882, 0.8207, 0.9535], ["Ge", 0.1323, 0.0669, 0.7077], ["O", 0.1633, 0.2437, 0.7024], ["O", 0.327, 0.4842, 0.8543], ["O", 0.415, 0.3258, 0.822], ["Sc", 0.6044, 0.508, 0.6506], ["O", 0.3526, 0.6713, 0.5846], ["Ge", 0.2614, 0.8059, 0.8456], ["O", 0.9329, 0.6834, 0.7828], ["O", 0.6698, 0.352, 0.5829], ["O", 0.6228, 0.1866, 0.625], ["O", 0.6288, 0.8008, 0.9688], ["O", 0.8789, 0.8908, 0.8344], ["O", 0.6811, 0.3709, 0.967], ["O", 0.9265, 0.7624, 0.872], ["O", 0.1659, 0.3264, 0.5837], ["Ge", 0.5588, 0.7583, 0.7847], ["O", 0.0664, 0.2069, 0.6396], ["O", 0.8589, 0.4052, 0.6953], ["Ge", 0.0413, 0.932, 0.8559], ["O", 0.8263, 0.6583, 0.5833], ["O", 0.6458, 0.4602, 0.7898], ["O", 0.9713, 0.9775, 0.5842], ["O", 0.3327, 0.6728, 0.9686], ["Ge", 0.0579, 0.3401, 0.7825], ["O", 0.1323, 0.4969, 0.6648], ["Sc", 0.0683, 0.3979, 0.9441], ["O", 0.169, 0.8315, 0.5836], ["Sc", 0.2357, 0.2822, 0.6153], ["O", 0.1336, 0.2973, 0.7557], ["O", 0.9626, 0.953, 0.7235], ["O", 0.9434, 0.1914, 0.8011], ["Sc", 0.1431, 0.2947, 0.8901], ["O", 0.9849, 0.9933, 0.9663], ["O", 0.6862, 0.7965, 0.8801], ["Ge", 0.8175, 0.5004, 0.5995], ["O", 0.9703, 0.4379, 0.7726], ["O", 0.8203, 0.5512, 0.7402], ["O", 0.4913, 0.5001, 0.5828], ["O", 0.1536, 0.8425, 0.9677], ["O", 0.3638, 0.7653, 0.6397], ["O", 0.1776, 0.5042, 0.9088], ["Ge", 0.5118, 0.284, 0.7982], ["O", 0.0671, 0.7067, 0.6922], ["Ge", 0.4719, 0.6589, 0.7072], ["Ge", 0.3831, 0.3207, 0.9432], ["O", 0.5075, 0.656, 0.8142], ["O", 0.0497, 0.7406, 0.6381], ["O", 0.1651, 0.742, 0.7504], ["O", 0.871, 0.174, 0.9656], ["O", 0.1895, 0.924, 0.8439], ["O", 0.8394, 0.0207, 0.6807], ["O", 0.9248, 0.9, 0.6403], ["O", 0.339, 0.1804, 0.9661], ["Ge", 0.4816, 0.6361, 0.6015], ["O", 0.4491, 0.9835, 0.7505], ["O", 0.3979, 0.2034, 0.7711], ["O", 0.4336, 0.7797, 0.9205], ["O", 0.3332, 0.5017, 0.6255], ["O", 0.4021, 0.8856, 0.8225], ["O", 0.442, 0.5948, 0.6742], ["Ge", 0.1729, 0.4785, 0.8375], ["O", 0.9721, 0.5029, 0.5858], ["O", 0.8322, 0.6602, 0.9682], ["O", 0.0388, 0.3299, 0.8551], ["O", 0.5047, 0.9814, 0.9666], ["O", 0.8243, 0.1764, 0.5839], ["O", 0.6417, 0.561, 0.8474], ["Ge", 0.4693, 0.5021, 0.8328], ["Ge", 0.7177, 0.4171, 0.7105], ["Ge", 0.4555, 0.18, 0.6167], ["O", 0.5907, 0.1849, 0.8091], ["Ge", 0.1981, 0.3831, 0.7248], ["O", 0.1201, 0.7334, 0.9166], ["Ge", 0.4365, 0.1362, 0.7419], ["Ge", 0.0123, 0.8024, 0.667], ["O", 0.4491, 0.3251, 0.6326], ["Ge", 0.909, 0.0527, 0.6474], ["Ge", 0.6743, 0.5154, 0.9489]]}, "definitions": "The barrier for holes is the channel's valence edge less the insulator's, and that for electrons is the insulator's conduction edge less the channel's. By our own rule, the glass's valence edge passes over one filled level for every 20 anions, which in oxides usually puts it 0.2 to 0.7 eV under the highest, and with nitrogen can put it further. Its conduction edge passes over up to as many empty levels that are spread over fewer than ten atoms.", "run_times": ["r²SCAN and HSE06 on the channel's crystal (8 atoms): 8 s on 16 vCPUs (Intel Xeon).", "melt, quench and vibrations of the glass with PET-MAD, 6 runs (116 atoms): 2,376 to 3,223 s each on 4 vCPUs (AMD EPYC).", "r²SCAN relaxation of the glass in the DFT code, 6 runs (116 atoms): 226 to 711 s each on 16 vCPUs (AMD EPYC, Intel Xeon).", "levels of the glass in the DFT code, once with HSE06 and twice with dielectric-dependent PBE0, 6 runs (116 atoms): 438 to 780 s each on 16 vCPUs (AMD EPYC).", "melt and quench of the insulator on the channel with PET-MAD, 10 runs (296 atoms): 1,007 to 4,465 s each on 16 vCPUs (AMD EPYC, Intel Xeon).", "r²SCAN relaxation of the stack in the DFT code, 10 runs (392 atoms): 260 to 508 s each on 16 vCPUs (AMD EPYC, Intel Xeon)."]}